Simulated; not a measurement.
{"formula": "TlBiTe2", "space_group": "R-3m", "property": "relaxed structure and ground state", "method": {"name": "r²SCAN", "program": "VASP 6.6.1", "in_general": "The crystal is relaxed with density functional theory in VASP, a plane-wave PAW code, using r²SCAN, a meta-GGA functional, with spin. DFT starts from a learned potential's guess (PET-MAD or PET-OMat) where that lies near the starting structure, and from the starting structure too where the guess goes far. A few collinear magnetic orders are tried wherever a moment survives, and the relaxation keeps the starting symmetry unless such an order lowers it. All this is at 0 K, for perfectly ordered crystals, without zero-point energy, spin–orbit coupling, a Hubbard U or long-range dispersion forces. VASP gives the energies, forces and stresses, and our own optimiser moves the atoms and the cell, with the stress corrected for the finite cutoff.", "caveats": ["Spin–orbit coupling, which is left out, may narrow or close this gap. In our tests on 266 insulators with bismuth, pooled over methods from PBE and r²SCAN to hybrids and G₀W₀, it took 0.45 eV off the gap in the median, and up to 1.7."]}, "values": {"volume_Å3_per_atom": 35.68, "density_g_per_cm3": 7.78, "formation_energy_eV_per_atom": -0.359, "cohesive_energy_eV_per_atom": 2.58, "band_gap_eV": 0.66, "least_direct_gap_eV": 0.66, "magnetic_order": "none"}, "structure": {"cell": {"a": 4.554, "c": 23.836}, "sites": [["Tl", "3a", 0, 0, 0], ["Bi", "3b", 0, 0, 0.5], ["Te", "6c", 0, 0, 0.2409]], "relaxed_in": "r²SCAN", "starting_structure": "a calculated one from the Materials Project", "before_relaxation": {"space_group": "R-3m", "cell": {"a": 4.553, "c": 23.891}, "sites": [["Tl", "3a", 0, 0, 0], ["Bi", "3b", 0, 0, 0.5], ["Te", "6c", 0, 0, 0.2407]]}}, "measured": ["Measured at an unlisted temperature: a = 4.527 Å and c = 23.118 Å (Hockings and White, Acta Crystallographica 14, 328, 1961; COD 2310403). The relaxed volume is 4.3% larger. Only the cell is compared, since that entry's coordinates are uncertain."], "notes_on_the_results": {"notes": ["Relaxed TlBiTe₂: space group R-3m, 4 atoms in the primitive cell, 35.68 Å³ per atom, 7.78 g/cm³", "Neighbours: Tl has 6 Te at 3.43 Å [TlTe₆ octahedron, angles 83 to 97°]. Bi has 6 Te at 3.17 Å [BiTe₆ octahedron]. Te has 3 Bi at 3.17 Å and 3 Tl at 3.43 Å.", "Formation energy: −0.359 eV per atom, from hcp Tl (space group P6_3/mmc), rhombohedral Bi (space group R-3m) and trigonal Te (space group P3_121).", "Magnetism: no moments survive from a start with parallel spins.", "Band gap (r²SCAN): 0.66 eV, direct, at Γ. Spin–orbit coupling, which is left out, may narrow or close this gap. In our tests on 266 insulators with bismuth, pooled over methods from PBE and r²SCAN to hybrids and G₀W₀, it took 0.45 eV off the gap in the median, and up to 1.7."]}, "run_times": {"this_calculation": ["VASP, r²SCAN single point (4 atoms, 32 k-points, spin-polarised, light settings): 70 s on 4 vCPUs (AMD EPYC).", "The learned potential PET-OMat, finite-difference Hessian to precondition DFT's relaxation, 2 runs (4 atoms): 8 to 9 s each on 4 vCPUs (Intel Xeon).", "VASP, r²SCAN relaxation, 2 runs (4 atoms): 3.1 min (64 k-points, 4 steps) and 3.8 min (196 k-points, 3 steps) on 4 vCPUs (AMD EPYC).", "VASP, r²SCAN single point with band energies (4 atoms, 196 k-points, bands at 128 k-points): 4.2 min on 4 vCPUs (AMD EPYC).", "Together these used 50 vCPU-minutes."]}}